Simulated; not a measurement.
{"formula": "Ti2MnRu", "space_group": "P4/mmm", "property": "magnetic moments under pressure", "method": {"name": "r²SCAN, from cells of slightly less and more volume with the shape and atoms relaxed, at 0 K", "program": "dft", "known_error": "In our tests of r²SCAN on three strongly magnetic metals, the net moment's fall with pressure was within 12% of the measured one in two of them, but three times too small in YFe₂, and in 29 crystals whose d ln m/d ln V was 1 or more, another meta-GGA found no magnetic order in half, and typically differed by a factor of two in the rest."}, "notes": ["The remaining notes are on the crystal's structure and ground state.", "r²SCAN can give a metal moments that are too large, or that the real one lacks, and can choose the wrong order."], "caution": "The crystal's structure or ground state is in some doubt; see the notes after the results.", "values": {"log_moment_slope_with_log_volume": 6.47, "hydrostatic_bulk_modulus_GPa": 153}, "structure": {"cell": {"a": 4.301, "c": 3.03}, "sites": [["Ti", "2e", 0, 0.5, 0.5], ["Mn", "1a", 0, 0, 0], ["Ru", "1c", 0.5, 0.5, 0]], "relaxed_in": "r²SCAN", "starting_structure": "a calculated one from the Alexandria database"}, "ground_state": {"method": "r²SCAN", "program": "dft", "energy_above_hull_meV_per_atom": 15, "magnetic_order": "ferromagnetic"}, "notes_on_the_results": {"notes": ["With 2% less and more volume (steps of 0.02 in ln V), and the shape and atoms relaxed, in the same magnetic order, the pressure changes by +3.31 and −2.83 GPa, which is a bulk modulus of 153 GPa. Each 1% of volume changes a by 0.35% and c by 0.30%.", "The integral of the spin density's size, which is 0.83 μB per atom, changes by −12.21% when squeezed and by +13.66% when stretched, so d ln m/d ln V is 6.47. The net moment changes by −0.061 and +0.060 μB per formula unit.", "The remaining notes are on the crystal's structure and ground state.", "Another structure of this formula, one from OQMD in space group P4/mmm too but with its atoms arranged differently, lies 12 meV per atom below the crystal."]}, "run_times": {"this_property": ["r²SCAN relaxation in a fixed cell, 5 runs (4 atoms, 3,630 k-points, spin-polarised, 1 step): 6 to 17 s each on 16 vCPUs, summing to 54 s."]}}